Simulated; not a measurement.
{"formula": "HfTiI6", "space_group": "C2/m", "property": "band gap and magnetic moments under pressure", "method": {"name": "r²SCAN+U+rVV10 (U = 1.4 eV on Ti), from cells of slightly less and more volume with the shape and atoms relaxed, at 0 K", "program": "dft", "known_error": "In our tests of r²SCAN on nine mostly stiff crystals without moments, the gap's dE/d ln V was on average 1.0 eV from the measured one and its dE/dP 7 meV per GPa, though a soft crystal's error per GPa can be many times that, and those tests say nothing of a magnet's slopes."}, "notes": ["Its molecules, chains or layers are only weakly bound to one another, so the modulus, and any slope per GPa, is rough.", "The slopes leave out spin–orbit coupling, which can change them.", "The remaining notes are on the crystal's structure and ground state.", "In our tests on five chlorides and bromides, the gap in r²SCAN with a U was up to 1.5 eV too narrow.", "r²SCAN+U+rVV10 can choose the wrong magnetic order, or give one to a crystal that really has none.", "With a U, an order of the d orbitals can distort a crystal far more than it really does."], "caution": "Some of these results are doubtful; see the notes after them.", "values": {"gap_slope_with_pressure_meV_per_GPa": -83.0, "gap_slope_with_log_volume_eV": 1.0, "least_direct_gap_slope_with_log_volume_eV": 1.02, "log_moment_slope_with_log_volume": 0.08, "hydrostatic_bulk_modulus_GPa": 12.0}, "structure": {"cell": {"a": 7.21, "b": 12.49, "c": 6.774, "beta": 90.23}, "sites": [["Hf", "2a", 0, 0, 0], ["Ti", "2c", 0, 0, 0.5], ["I", "4i", 0.3216, 0, 0.2439], ["I", "8j", 0.1589, 0.161, 0.7541]], "relaxed_in": "r²SCAN+U+rVV10 (U = 1.4 eV on Ti)", "starting_structure": "a calculated one from the Open Quantum Materials Database"}, "ground_state": {"method": "r²SCAN+U+rVV10", "program": "dft", "energy_above_hull_meV_per_atom": 0, "band_gap_eV": 1.33, "band_gap_with_spin_orbit_eV": 1.31, "magnetic_order": "antiferromagnetic"}, "notes_on_the_results": {"notes": ["With 2% less and more volume (steps of 0.02 in ln V), and the shape and atoms relaxed, in the same magnetic order, the pressure changes by +0.26 and −0.22 GPa, which is a bulk modulus of 12.0 GPa. Each 1% of volume changes a by 0.40%, b by 0.41% and c by 0.19%, and the angles too.", "The r²SCAN+U+rVV10 gap changes by −20 meV when squeezed and by +20 meV when stretched, so dE/d ln V is 1.00 eV and dE/dP is −83.0 meV per GPa.", "The gap stays direct, so the least direct gap has nearly the same slope.", "The integral of the spin density's size, which is 0.26 μB per atom, changes by −0.16% when squeezed and by +0.14% when stretched, so d ln m/d ln V is 0.08.", "A slope of under 1 eV in the volume is within the method's error, so even its sign is unsure.", "The remaining notes are on the crystal's structure and ground state.", "The crystal's structure is within 0.1 Å of space group P-31m.", "The crystal's relaxation began in space group P-31m with 8 atoms in the primitive cell, and didn't keep that symmetry."]}, "run_times": {"this_property": ["r²SCAN+U+rVV10 relaxation in a fixed cell, 7 runs (16 atoms, 60 k-points, spin-polarised): from 64 s (1 step) to 2.6 min (4 steps) on 16 vCPUs, summing to 12 min.", "r²SCAN+U+rVV10 single point with band energies, 3 runs (16 atoms, 60 k-points, bands at 26 k-points, spin-polarised): 46 to 95 s each on 16 vCPUs (Intel Xeon), summing to 3.9 min.", "Together these used 4.4 vCPU-hours."]}}